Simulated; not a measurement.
{"formula": "Sr2CaO3", "space_group": "Fddd", "property": "large polarons", "method": {"name": "r²SCAN, by Fröhlich's model and Feynman's solution of it, from the band masses, the Born charges and the vibrations at Γ", "program": "dft", "known_error": "In our tests on six simple semiconductors and halides, the electrons' coupling lay within 20% of the value that follows from measurements in five (listed by Devreese, arXiv:cond-mat/0004497) and was half of it in CuCl (whose measured phonon we took from memory), and holes, edges of d or f bands and compounds of Pb, Bi or Po weren't tested."}, "notes": ["Masses are in electron masses, at the polar phonons' energy from each band edge, and α is the Fröhlich coupling. The model leaves out short-range forces, which can trap a carrier whatever its α.", "Here k is in the reciprocal vectors of the cell that is given.", "The remaining notes are on the crystal's structure and ground state.", "The gap in r²SCAN is typically 20 to 30% too narrow, by our tests."], "values": {"electron_frohlich_coupling": null, "electron_polaron_binding_meV": null, "electron_polaron_mass_m_e": null, "hole_frohlich_coupling": 4.25, "hole_polaron_binding_meV": 274, "hole_polaron_mass_m_e": 4.7, "mean_longitudinal_polar_phonon_meV": 61}, "structure": {"origin_choice": 2, "cell": {"a": 7.134, "b": 10.085, "c": 21.387}, "sites": [["Sr", "16g", 0.125, 0.125, 0.041], ["Sr", "16g", 0.125, 0.125, 0.3761], ["Ca", "16g", 0.125, 0.125, 0.5419], ["O", "16e", 0.386, 0.125, 0.125], ["O", "32h", 0.1197, 0.3693, 0.7109]], "relaxed_in": "r²SCAN", "starting_structure": "a calculated one from the Alexandria database"}, "ground_state": {"method": "r²SCAN", "program": "dft", "energy_above_hull_meV_per_atom": 26, "magnetic_order": "none"}, "notes_on_the_results": {"notes": ["ε∞ is 3.53 and ε₀ is 17.1, and 1/ε∞ − 1/ε₀, as a mean over directions, is 0.225. The longitudinal polar modes that screen most lie at about 62 meV.", "Electrons, at the zone-boundary point k = (0, 1, 0): the conductivity mass is 0.55, and α uses ⟨√m⟩² = 0.57, over 2 bands. Summed over the polar modes, α is 2.54, and with a mean phonon of 61 meV the length √(ħ/2mω) is 10.5 Å. The polaron is bound by 160 meV, and its mass is 0.94. The bands' mixing, which is left out, would make the polaron heavier. None of these numbers for the electrons counts as a value, since in r²SCAN another valley at Γ, or a flat stretch of the band, lies within 0.05 eV of their edge, and the model leaves that out.", "Holes, at Γ: the conductivity mass is 1.6, and α uses ⟨√m⟩² = 1.6, over 3 bands. Summed over the polar modes, α is 4.25, and with a mean phonon of 61 meV the length √(ħ/2mω) is 6.3 Å. The polaron is bound by 274 meV, and its mass is 4.7. The bands' mixing, which is left out, would make the polaron heavier. By direction and band, the masses run from about 0.39 to 4.2 or more, so one mass stands for them only roughly. Another valley at a point near k = (0.76, 0, 0), 0.09 eV further from the gap, is left out."]}, "run_times": {"this_property": ["r²SCAN DFPT Γ-point phonons, permittivity and Born charges with their ground state (24 atoms, 32 k-points, further k-points of its own for the field's response): 2.1 min on 4 vCPUs (AMD EPYC 9R45).", "r²SCAN single point with band energies, 4 runs (24 atoms, 32 k-points): from 11 s (bands at 24 k-points) to 17 s (bands at 56 k-points) on 16 vCPUs (AMD EPYC), summing to 54 s.", "r²SCAN single point with band energies, 3 runs (24 atoms, 32 k-points): from 15 s (bands at 4 k-points) to 17 s (bands at 7 k-points) on 4 vCPUs (AMD EPYC), summing to 47 s.", "Together these used 26 vCPU-minutes."]}}